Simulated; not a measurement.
{"formula": "Y4N2SeS2", "space_group": "C2/m", "property": "Seebeck coefficient against doping and temperature", "of": {"carriers": "holes"}, "method": {"name": "Boltzmann equation at a constant relaxation time, on r²SCAN's bands with spin–orbit coupling", "program": "The DFT code and BoltzTraP2 26.3.1", "known_error": "In our only tests with gaps over 1 eV in r²SCAN, on three oxides and TiCoSb, whose gaps reach 2.2 eV, it fell short of all 14 measured coefficients, typically by a third."}, "notes": ["BoltzTraP2 interpolated the bands from 405 k-points that symmetry leaves distinct, and misses further points near the edges by about 1 meV.", "Each mass is that of one parabolic band with as many holes and the same conductivity or Seebeck coefficient.", "While one sign of carrier conducts, the coefficient depends on how the relaxation time changes with energy, and not on its length. The second set of values has scattering in proportion to the density of states, which in doped crystals missed measurements by more, nearly always falling short, and sometimes had the wrong sign.", "The highest power factor is sought among the dopings of 10¹⁷ to 10²¹ per cm³ that give the coefficient the carriers' own sign, and leave the Fermi level within 0.5 eV of the gap.", "Doping only moves the Fermi level in the static crystal's bands, which is crude at 10²¹ per cm³. Phonon drag and polarons are left out, and whether the crystal can be so doped or so heated isn't calculated.", "The remaining notes are on the crystal's structure and ground state.", "The gap in r²SCAN is typically 20 to 30% too narrow, by our tests."], "caution": "Some of these results are doubtful; see the notes after them.", "structure": {"cell": {"a": 12.991, "b": 3.854, "c": 10.015, "beta": 128.26}, "sites": [["Y", "4i", 0.2411, 0, 0.3551], ["Y", "4i", 0.4378, 0, 0.1547], ["N", "4i", 0.3563, 0, 0.6364], ["Se", "2a", 0, 0, 0], ["S", "4i", 0.1746, 0, 0.7822]], "relaxed_in": "r²SCAN", "starting_structure": "a calculated one, made by putting other elements into a structure from the Materials Project or the Crystallography Open Database and relaxing it with the learned potential PET-OMat"}, "values": {"net_doping_per_cm3": [1e+18, 1e+19, 1e+20, 1e+21], "seebeck_coefficient_microvolt_per_K": {"300 K": [494, 299, 128, 30], "600 K": [592, 394, 206, 58], "900 K": [644, 447, 253, 84]}, "seebeck_coefficient_with_scattering_by_density_of_states_microvolt_per_K": {"300 K": [434, 241, 81, 20], "600 K": [530, 333, 151, 35], "900 K": [586, 389, 199, 48]}, "seebeck_coefficient_by_axis_microvolt_per_K": {"best conducting": {"300 K": [496, 301, 130, 29], "600 K": [594, 396, 208, 57], "900 K": [646, 448, 254, 82]}, "second": {"300 K": [493, 298, 128, 34], "600 K": [594, 396, 209, 64], "900 K": [649, 451, 258, 88]}, "third": {"300 K": [481, 286, 112, 14], "600 K": [563, 365, 174, 42], "900 K": [614, 416, 223, 97]}}, "conductivity_over_relaxation_time_1e18_per_ohm_m_s": {"300 K": [0.041, 0.41, 3.9, 29], "600 K": [0.037, 0.37, 3.6, 28], "900 K": [0.034, 0.34, 3.3, 26]}, "conductivity_over_relaxation_time_by_axis_1e18_per_ohm_m_s": {"best conducting": {"300 K": [0.091, 0.91, 8.7, 68], "600 K": [0.084, 0.84, 8.2, 65], "900 K": [0.077, 0.77, 7.5, 60]}, "second": {"300 K": [0.022, 0.22, 2.1, 17], "600 K": [0.02, 0.2, 1.9, 16], "900 K": [0.019, 0.19, 1.8, 15]}, "third": {"300 K": [0.0094, 0.093, 0.81, 2.9], "600 K": [0.0073, 0.072, 0.65, 2.9], "900 K": [0.0057, 0.057, 0.52, 3.0]}}, "undoped_seebeck_coefficient_microvolt_per_K": {"900 K": 144}, "undoped_seebeck_coefficient_with_scattering_by_density_of_states_microvolt_per_K": {"900 K": 306}, "undoped_seebeck_coefficient_by_axis_microvolt_per_K": {"best conducting": {"900 K": 1051}, "second": {"900 K": -585}, "third": {"900 K": -637}}, "undoped_conductivity_over_relaxation_time_1e18_per_ohm_m_s": {"900 K": 0.00019}, "undoped_conductivity_over_relaxation_time_by_axis_1e18_per_ohm_m_s": {"best conducting": {"900 K": 0.00026}, "second": {"900 K": 0.00024}, "third": {"900 K": 7.6e-05}}, "undoped_carriers_of_each_sign_per_cm3": {"900 K": 3200000000000000.0}, "fermi_level_below_the_valence_band_top_eV": {"300 K": [-0.08, -0.02, 0.07, 0.29], "600 K": [-0.23, -0.1, 0.03, 0.29], "900 K": [-0.39, -0.21, -0.02, 0.27]}, "conductivity_mass_in_electron_masses": {"300 K": [0.69, 0.69, 0.73, 0.96], "600 K": [0.76, 0.76, 0.78, 1.0], "900 K": [0.83, 0.84, 0.86, 1.1]}, "seebeck_mass_in_electron_masses": {"300 K": [1.0, 1.0, 1.1, 0.99], "600 K": [1.1, 1.1, 1.1, 0.98], "900 K": [1.1, 1.1, 1.1, 0.98]}, "highest_power_factor_over_relaxation_time_1e10_W_per_m_K2_s": {"300 K": 6.4, "600 K": 17, "900 K": 26}, "doping_at_that_power_factor_per_cm3": {"300 K": 1e+20, "600 K": 2e+20, "900 K": 3e+20}, "seebeck_coefficient_at_that_power_factor_microvolt_per_K": {"300 K": 122, "600 K": 143, "900 K": 163}, "gap_of_these_bands_eV": 1.72}, "ground_state": {"method": "r²SCAN", "program": "dft", "energy_above_hull_meV_per_atom": 19, "magnetic_order": "none"}, "notes_on_the_results": {"notes": ["The bands have a gap of 1.72 eV, against a gap of 1.72 eV without spin–orbit coupling.", "Within 0.3 eV of their top, the valence bands have maxima at the zone-boundary point k = (1, 0, −0.5) (one valley). Here k is in the reciprocal axes of the conventional cell. Valleys with a barrier of under 15 meV between them count as one.", "The undoped values hang on the gap, and the coefficient above all on the assumption that electrons and holes have the same relaxation time. At 900 K they hold only for a perfect crystal, since a real one's defects can outnumber so few carriers. At 900 K the coefficient can be tens of μV/K off, since the sums count no state over 18 kT from the Fermi level. At 300 and 600 K the gap is too wide for the sums to give them.", "The values without an axis are for grains of all orientations side by side. In so low a symmetry the axes are the conductivity's principal ones, which are found anew at each doping and temperature. It can conduct under 5% as well along the third as it does at best, so the coefficient there is of little use."]}, "run_times": {"this_property": ["r²SCAN+SOC single point with band energies, 3 runs (9 atoms, 48 k-points): from 9 s (bands at 58 k-points) to 48 s (bands at 218 k-points) on 16 vCPUs, summing to 89 s.", "BoltzTraP2, band interpolation and Boltzmann transport (9 atoms, 6 bands, 405 irreducible k-points): 5 s on 4 vCPUs (Intel Xeon).", "BoltzTraP2, band interpolation and search for valleys (9 atoms, 6 bands, 405 irreducible k-points): 3 s on 4 vCPUs (Intel Xeon).", "Together these used 24 vCPU-minutes."]}}